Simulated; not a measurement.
{"formula": "AlAs", "space_group": "F-43m", "property": "the cohesive energy, and the share of it that comes from correlation", "method": {"name": "AFQMC on cohesion, starting from the crystal as relaxed in r²SCAN", "program": "Our DFT code; VASP 6.6.1", "as_run": ["Our DFT code calculated the energy by auxiliary-field quantum Monte Carlo (AFQMC) for the structure that r²SCAN relaxed, in a supercell of 8 atoms at one k-point, with a basis made from PBEsol's orbitals. VASP carried it to the infinite crystal by the random-phase approximation (RPA) on Hartree–Fock orbitals."], "by_quantity": ["cohesive energy: AFQMC"], "in_general": "Auxiliary-field quantum Monte Carlo (AFQMC), without a constraint, in a supercell of up to 168 electrons, carried to the infinite crystal by Hartree–Fock and the random-phase approximation (RPA). It leaves out vibrations and spin–orbit coupling. Our DFT code does the random walk, with harder atomic datasets than a ground state's, at their own cutoff. VASP gives Hartree–Fock and the RPA. Our own scripts choose the supercells, extrapolate in the basis and the k-mesh, and add the parts.", "caveats": ["The error is judged from tests against measurements, the walk's noise and the supercell's shape."]}, "notes": ["Our DFT code calculated the energy by auxiliary-field quantum Monte Carlo (AFQMC) for the structure that r²SCAN relaxed, in a supercell of 8 atoms at one k-point, with a basis made from PBEsol's orbitals. VASP carried it to the infinite crystal by the random-phase approximation (RPA) on Hartree–Fock orbitals.", "The error is judged from tests against measurements, the walk's noise and the supercell's shape. Much of it cancels between two forms of one formula, whose corrections have differed by about 0.02 eV per atom in our runs. The walk had 104 orbitals, and was carried to a complete basis by walking with more for each electron in a cell of 2 atoms."], "caution": "Some of these results are doubtful; see the notes after them.", "values": {"cohesive_energy_by_AFQMC_in_eV_per_atom": 3.9, "correction_by_AFQMC_to_the_cohesive_energy_in_eV_per_atom": 0.04, "share_of_the_cohesive_energy_that_comes_from_correlation_in_%": 41}, "structure": {"cell": {"a": 5.678}, "sites": [["Al", "4a", 0, 0, 0], ["As", "4c", 0.25, 0.25, 0.25]], "relaxed_in": "r²SCAN", "starting_structure": "a measured one from the Crystallography Open Database"}, "notes_on_the_results": {"notes": ["Cohesive energy by AFQMC: 3.90 ± 0.06 eV per atom, from free atoms that are calculated in the same way, without zero-point motion.", "r²SCAN itself gives 3.86 eV per atom, so the correction by AFQMC is 0.04 ± 0.06.", "That correction is no more than its error, so it doesn't settle whether the two methods disagree.", "On the same structure, Hartree–Fock gives 2.32 eV per atom, and with the RPA's correlation on its orbitals it gives 3.54. The walk adds 0.36 to that, since the RPA overstates the free atoms' correlation more than the crystal's. So correlation gives 41 ± 1% of the cohesive energy."], "on_the_method": {"uncertainty_of_the_calculation": {"cohesive energy": "0.06 eV per atom"}}}, "run_times": {"this_calculation": ["Our DFT code, PBEsol ground state (2 atoms, 80 k-points): 2 s on 4 vCPUs (Intel Xeon).", "Our DFT code, free-projection AFQMC energy with its PBEsol orbitals, 4 runs (1 k-point): from 4 s (2 atoms, 8 correlated electrons, 26 orbitals, statistical error of 0.8 meV per atom) to 1.9 min (8 atoms, 32 correlated electrons, 104 orbitals, statistical error of 0.6 meV per atom) on 16 vCPUs (Intel Xeon), summing to 2.6 min."]}}